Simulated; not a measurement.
{"material": "Ge/AlP₀.₅₆₂₅Sb₀.₄₃₇₅ on Ge(110)", "family": "junctions between semiconductors of different families", "design": {"substrate": "Ge", "face": "110", "first": "Ge", "second": "AlP0.5625Sb0.4375"}, "junction": "Ge/AlP₀.₅₆₂₅Sb₀.₄₃₇₅ on Ge(110)", "substrate": "Ge", "face": "110", "method": "VASP. Each layer is strained to the substrate's lattice and relaxed in r²SCAN+rVV10. Its band edges are HSE06's, plus the shift that spin–orbit coupling gives the valence edge in r²SCAN. A superlattice of the two, relaxed in r²SCAN, lines them up. An alloy's conduction edge is the centre of its lowest unfolded valley. Its valence edge comes from the centre of its cell's three top levels, split again by the standard three-band formula, with its parents' calculated splitting under this strain and the cell's own strength of spin–orbit coupling.", "check_against_measurements": {"summary": "Against 14 measured junctions between families, the barrier for holes missed by 0.38 eV on average and by up to 0.75. Ten have germanium or its tin alloy as one side, six of them from one laboratory, and all ten steps came out too large in size. Only two join a III–V to a II–VI, and both came out about 0.2 eV too small. The other two, with silicon and copper chloride, came out 0.6 eV too small, and silicon-rich layers were left out of these rules after that was seen. Ten were measured on (001), where the offset depends on the interface's make-up, and all were calculated on (110). Barriers for electrons missed by 0.34 on average, their changes were no better than predicting none, and the gaps weren't scored.", "properties": {"barrier for holes": {"bar": "missed, with values 0.38 eV off on average against a bar of 0.34, though its error in a change is 0.17 where predicting no change has 0.49", "least_change_taken_as_resolved": "0.65 eV"}}, "failed": {"barrier for electrons": "an error in a change of 0.34 eV, against a bar of 0.17 and 0.33 for predicting no change"}}, "limits": "The atoms are at rest and the interfaces abrupt. Each layer is taken as coherent and uniform, whether or not it could be grown so. This method's gaps are mostly too small, by up to about 0.3 eV in cubic III–V compounds, 0.5 in cubic II–VI ones and 0.9 in ZnO, so it can close a narrow gap that is really open. Real interfaces between families mix and dope each other, which is left out. Against the centre of the top levels in cells of 256 atoms, in r²SCAN without spin–orbit coupling, an alloy's valence edge was mostly within 0.04 eV, but up to 0.12 too low in alloys of very unlike anions, whose highest, partly localised level lay up to 0.18 above it. The small cell also mixes the valleys, so the conduction edge can lie 0.3 eV above the cell's lowest level, and is then uncertain by about 0.1.", "definition": "A barrier is the step in energy that a carrier meets in passing from the first layer into the second, as the mean of the superlattice's two interfaces. For electrons it is the second layer's conduction edge less the first's, and for holes the first layer's valence edge less the second's.", "barriers_eV": {"HSE06": {"electrons": -0.298, "holes": 0.737}, "HSE06 with spin–orbit coupling": {"electrons": -0.298, "holes": 0.74}}, "alignment_as_calculated": "of type II, with electrons in the second layer and holes in the first, whose edges lie 0.42 eV apart (within the method's error of touching), though its smaller barrier is near enough to zero for the method's error to change the type", "first_layer": {"material": "Ge", "cell": "four atoms", "unstrained_a_by_Vegards_law_A": 5.65, "mean_strain_in_plane_percent": 0.0, "strain_along_growth_axis_percent": -0.0, "mean_tensile_stress_in_plane_GPa": -0.1, "mean_bond_lengths_A": {"Ge–Ge": 2.447}, "band_gap_eV": {"HSE06": 0.812, "HSE06 with spin–orbit coupling": 0.716}, "HSE06_valleys_above_conduction_edge_eV": {"L": [-0.0, -0.0, 0.0, 0.0], "Γ": [0.09], "Δ": [0.24, 0.24, 0.24], "X": [0.44, 0.44, 0.44]}, "r2SCAN_splitting_of_top_two_valence_bands_eV": 0.0, "structure_before_relaxing": {"cell_A": [[3.995, 0.0, 0.0], [0.0, 5.65, 0.0], [0.0, 0.0, 3.995]], "symbols": ["Ge", "Ge", "Ge", "Ge"], "positions_A": [[0.0, 0.0, 0.999], [0.0, 1.412, 2.996], [1.998, 2.825, 2.996], [1.998, 4.238, 0.999]]}, "structure_after_relaxing": {"cell_A": [[3.995, 0.0, 0.0], [0.0, 5.65, 0.0], [0.0, 0.0, 3.995]], "symbols": ["Ge", "Ge", "Ge", "Ge"], "positions_A": [[0.0, 0.0, 0.999], [0.0, 1.412, 2.996], [1.998, 2.825, 2.996], [1.998, 4.238, 0.999]]}}, "second_layer": {"material": "AlP0.5625Sb0.4375", "cell": "one special quasirandom structure of 32 atoms", "unstrained_a_by_Vegards_law_A": 5.77, "mean_strain_in_plane_percent": -2.08, "strain_along_growth_axis_percent": 1.25, "mean_tensile_stress_in_plane_GPa": -2.9, "mean_bond_lengths_A": {"Al–P": 2.382, "Al–Sb": 2.608}, "band_gap_eV": {"HSE06": 1.251, "HSE06 with spin–orbit coupling": 1.159}, "HSE06_valleys_above_conduction_edge_eV": {"X": [0.26, 0.24, 0.0], "Δ": [0.38, 0.37, 0.13], "L": [1.29, 1.3, 0.93, 0.96], "Γ": [1.51]}, "splitting_of_top_two_valence_bands_from_its_parents_under_this_strain_eV": 0.148, "small_cells_own_highest_level_above_the_valence_edge_eV": 0.214, "structure_before_relaxing": {"cell_A": [[7.99, 0.0, 0.0], [0.0, 11.3, 0.0], [0.0, 0.0, 8.264]], "symbols": ["Al", "P", "Al", "P", "Al", "Sb", "Al", "P", "Al", "P", "Al", "P", "Al", "Sb", "Al", "Sb", "Al", "P", "Al", "P", "Al", "P", "Al", "Sb", "Al", "P", "Al", "Sb", "Al", "Sb", "Al", "Sb"], "positions_A": [[0.0, 0.0, 1.033], [0.0, 1.412, 3.099], [1.998, 2.825, 3.099], [1.998, 4.238, 1.033], [0.0, 0.0, 5.165], [0.0, 1.412, 7.231], [1.998, 2.825, 7.231], [1.998, 4.238, 5.165], [0.0, 5.65, 1.033], [0.0, 7.062, 3.099], [1.998, 8.475, 3.099], [1.998, 9.888, 1.033], [0.0, 5.65, 5.165], [0.0, 7.062, 7.231], [1.998, 8.475, 7.231], [1.998, 9.888, 5.165], [3.995, 0.0, 1.033], [3.995, 1.412, 3.099], [5.993, 2.825, 3.099], [5.993, 4.238, 1.033], [3.995, 0.0, 5.165], [3.995, 1.412, 7.231], [5.993, 2.825, 7.231], [5.993, 4.238, 5.165], [3.995, 5.65, 1.033], [3.995, 7.062, 3.099], [5.993, 8.475, 3.099], [5.993, 9.888, 1.033], [3.995, 5.65, 5.165], [3.995, 7.062, 7.231], [5.993, 8.475, 7.231], [5.993, 9.888, 5.165]]}, "structure_after_relaxing": {"cell_A": [[7.99, 0.0, 0.0], [0.0, 11.3, 0.0], [0.0, 0.0, 8.262]], "symbols": ["Al", "P", "Al", "P", "Al", "Sb", "Al", "P", "Al", "P", "Al", "P", "Al", "Sb", "Al", "Sb", "Al", "P", "Al", "P", "Al", "P", "Al", "Sb", "Al", "P", "Al", "Sb", "Al", "Sb", "Al", "Sb"], "positions_A": [[0.164, 0.019, 1.204], [0.051, 1.51, 3.026], [2.017, 2.851, 3.078], [2.018, 4.177, 1.093], [0.006, 0.188, 4.967], [0.027, 1.455, 7.268], [2.11, 3.012, 7.234], [2.026, 4.164, 5.088], [0.011, 5.47, 1.169], [0.056, 6.959, 3.037], [2.02, 8.363, 2.953], [2.04, 9.923, 1.149], [0.178, 5.618, 5.004], [0.065, 6.953, 7.265], [1.997, 8.668, 7.425], [2.025, 9.896, 5.108], [3.848, 0.147, 1.07], [3.95, 1.481, 3.056], [5.981, 2.707, 2.956], [5.968, 4.191, 1.124], [3.977, 0.306, 5.151], [3.929, 1.49, 7.289], [5.842, 2.875, 7.418], [5.981, 4.182, 5.124], [3.981, 5.5, 1.188], [3.941, 6.963, 3.035], [5.976, 8.191, 3.078], [5.97, 9.912, 1.112], [3.833, 5.65, 4.988], [3.94, 6.962, 7.264], [6.003, 8.5, 7.212], [5.955, 9.916, 5.054]]}}, "superlattice_before_relaxing": {"cell_A": [[7.99, 0.0, 0.0], [0.0, 11.3, 0.0], [0.0, 0.0, 32.504]], "symbols": ["Ge", "Ge", "Ge", "Ge", "Ge", "Ge", "Ge", "Ge", "Ge", "Ge", "Ge", "Ge", "Ge", "Ge", "Ge", "Ge", "Ge", "Ge", "Ge", "Ge", "Ge", "Ge", "Ge", "Ge", "Ge", "Ge", "Ge", "Ge", "Ge", "Ge", "Ge", "Ge", "Ge", "Ge", "Ge", "Ge", "Ge", "Ge", "Ge", "Ge", "Ge", "Ge", "Ge", "Ge", "Ge", "Ge", "Ge", "Ge", "Ge", "Ge", "Ge", "Ge", "Ge", "Ge", "Ge", "Ge", "Ge", "Ge", "Ge", "Ge", "Ge", "Ge", "Ge", "Ge", "Al", "P", "Al", "P", "Al", "Sb", "Al", "P", "Al", "P", "Al", "P", "Al", "Sb", "Al", "Sb", "Al", "P", "Al", "P", "Al", "P", "Al", "Sb", "Al", "P", "Al", "Sb", "Al", "Sb", "Al", "Sb", "Al", "P", "Al", "P", "Al", "Sb", "Al", "P", "Al", "P", "Al", "P", "Al", "Sb", "Al", "Sb", "Al", "P", "Al", "P", "Al", "P", "Al", "Sb", "Al", "P", "Al", "Sb", "Al", "Sb", "Al", "Sb"], "positions_A": [[7.99, 0.0, 0.999], [7.99, 1.412, 2.996], [1.998, 2.825, 2.996], [1.998, 4.238, 0.999], [7.99, 0.0, 4.994], [7.99, 1.412, 6.992], [1.998, 2.825, 6.992], [1.998, 4.238, 4.994], [7.99, 0.0, 8.989], [7.99, 1.412, 10.987], [1.998, 2.825, 10.987], [1.998, 4.238, 8.989], [7.99, 0.0, 12.984], [7.99, 1.412, 14.982], [1.998, 2.825, 14.982], [1.998, 4.238, 12.984], [7.99, 5.65, 0.999], [7.99, 7.062, 2.996], [1.998, 8.475, 2.996], [1.998, 9.888, 0.999], [7.99, 5.65, 4.994], [7.99, 7.062, 6.992], [1.998, 8.475, 6.992], [1.998, 9.888, 4.994], [7.99, 5.65, 8.989], [7.99, 7.062, 10.987], [1.998, 8.475, 10.987], [1.998, 9.888, 8.989], [7.99, 5.65, 12.984], [7.99, 7.062, 14.982], [1.998, 8.475, 14.982], [1.998, 9.888, 12.984], [3.995, 0.0, 0.999], [3.995, 1.412, 2.996], [5.993, 2.825, 2.996], [5.993, 4.238, 0.999], [3.995, 0.0, 4.994], [3.995, 1.412, 6.992], [5.993, 2.825, 6.992], [5.993, 4.238, 4.994], [3.995, 0.0, 8.989], [3.995, 1.412, 10.987], [5.993, 2.825, 10.987], [5.993, 4.238, 8.989], [3.995, 0.0, 12.984], [3.995, 1.412, 14.982], [5.993, 2.825, 14.982], [5.993, 4.238, 12.984], [3.995, 5.65, 0.999], [3.995, 7.062, 2.996], [5.993, 8.475, 2.996], [5.993, 9.888, 0.999], [3.995, 5.65, 4.994], [3.995, 7.062, 6.992], [5.993, 8.475, 6.992], [5.993, 9.888, 4.994], [3.995, 5.65, 8.989], [3.995, 7.062, 10.987], [5.993, 8.475, 10.987], [5.993, 9.888, 8.989], [3.995, 5.65, 12.984], [3.995, 7.062, 14.982], [5.993, 8.475, 14.982], [5.993, 9.888, 12.984], [0.164, 0.019, 17.185], [0.051, 1.51, 19.007], [2.017, 2.851, 19.058], [2.018, 4.177, 17.074], [0.006, 0.188, 20.947], [0.027, 1.455, 23.249], [2.11, 3.012, 23.215], [2.026, 4.164, 21.069], [0.011, 5.47, 17.15], [0.056, 6.959, 19.018], [2.02, 8.363, 18.934], [2.04, 9.923, 17.129], [0.178, 5.618, 20.985], [0.065, 6.953, 23.246], [1.997, 8.668, 23.405], [2.025, 9.896, 21.088], [3.848, 0.147, 17.051], [3.95, 1.481, 19.037], [5.981, 2.707, 18.937], [5.968, 4.191, 17.105], [3.977, 0.306, 21.132], [3.929, 1.49, 23.27], [5.842, 2.875, 23.399], [5.981, 4.182, 21.105], [3.981, 5.5, 17.169], [3.941, 6.963, 19.016], [5.976, 8.191, 19.059], [5.97, 9.912, 17.093], [3.833, 5.65, 20.968], [3.94, 6.962, 23.245], [6.003, 8.5, 23.193], [5.955, 9.916, 21.034], [0.164, 0.019, 25.447], [0.051, 1.51, 27.269], [2.017, 2.851, 27.32], [2.018, 4.177, 25.335], [0.006, 0.188, 29.209], [0.027, 1.455, 31.511], [2.11, 3.012, 31.477], [2.026, 4.164, 29.33], [0.011, 5.47, 25.411], [0.056, 6.959, 27.279], [2.02, 8.363, 27.196], [2.04, 9.923, 25.391], [0.178, 5.618, 29.247], [0.065, 6.953, 31.508], [1.997, 8.668, 31.667], [2.025, 9.896, 29.35], [3.848, 0.147, 25.313], [3.95, 1.481, 27.298], [5.981, 2.707, 27.198], [5.968, 4.191, 25.367], [3.977, 0.306, 29.394], [3.929, 1.49, 31.532], [5.842, 2.875, 31.66], [5.981, 4.182, 29.367], [3.981, 5.5, 25.43], [3.941, 6.963, 27.278], [5.976, 8.191, 27.32], [5.97, 9.912, 25.355], [3.833, 5.65, 29.23], [3.94, 6.962, 31.507], [6.003, 8.5, 31.455], [5.955, 9.916, 29.296]]}, "superlattice_after_relaxing": {"cell_A": [[7.99, 0.0, 0.0], [0.0, 11.3, 0.0], [0.0, 0.0, 32.504]], "symbols": ["Ge", "Ge", "Ge", "Ge", "Ge", "Ge", "Ge", "Ge", "Ge", "Ge", "Ge", "Ge", "Ge", "Ge", "Ge", "Ge", "Ge", "Ge", "Ge", "Ge", "Ge", "Ge", "Ge", "Ge", "Ge", "Ge", "Ge", "Ge", "Ge", "Ge", "Ge", "Ge", "Ge", "Ge", "Ge", "Ge", "Ge", "Ge", "Ge", "Ge", "Ge", "Ge", "Ge", "Ge", "Ge", "Ge", "Ge", "Ge", "Ge", "Ge", "Ge", "Ge", "Ge", "Ge", "Ge", "Ge", "Ge", "Ge", "Ge", "Ge", "Ge", "Ge", "Ge", "Ge", "Al", "P", "Al", "P", "Al", "Sb", "Al", "P", "Al", "P", "Al", "P", "Al", "Sb", "Al", "Sb", "Al", "P", "Al", "P", "Al", "P", "Al", "Sb", "Al", "P", "Al", "Sb", "Al", "Sb", "Al", "Sb", "Al", "P", "Al", "P", "Al", "Sb", "Al", "P", "Al", "P", "Al", "P", "Al", "Sb", "Al", "Sb", "Al", "P", "Al", "P", "Al", "P", "Al", "Sb", "Al", "P", "Al", "Sb", "Al", "Sb", "Al", "Sb"], "positions_A": [[7.991, 0.024, 1.151], [7.983, 1.514, 3.078], [1.995, 2.905, 3.034], [2.028, 4.23, 0.983], [7.988, 0.083, 5.06], [7.99, 1.503, 7.051], [1.994, 2.92, 7.036], [1.991, 4.332, 5.029], [7.989, 0.087, 9.045], [7.987, 1.486, 11.049], [1.998, 2.89, 11.055], [1.998, 4.315, 9.055], [7.992, 0.099, 13.061], [8.018, 1.449, 15.103], [1.998, 2.894, 15.03], [2.0, 4.326, 13.038], [7.992, 5.581, 1.124], [7.982, 7.161, 3.009], [2.003, 8.576, 3.055], [2.012, 9.982, 1.057], [7.988, 5.758, 5.03], [7.991, 7.147, 7.046], [1.996, 8.561, 7.07], [1.989, 9.964, 5.066], [7.99, 5.732, 9.045], [7.987, 7.15, 11.039], [1.999, 8.562, 11.07], [1.998, 9.976, 9.066], [8.002, 5.736, 13.035], [8.004, 7.043, 15.092], [2.0, 8.5, 15.033], [1.998, 9.981, 13.073], [3.982, 0.126, 0.986], [3.996, 1.518, 3.02], [5.989, 2.916, 3.092], [5.956, 4.234, 1.055], [3.991, 0.069, 5.012], [3.991, 1.501, 7.018], [5.992, 2.916, 7.065], [5.994, 4.337, 5.074], [3.995, 0.091, 9.032], [3.999, 1.484, 11.052], [5.993, 2.904, 11.075], [5.99, 4.318, 9.072], [3.995, 0.099, 13.079], [3.971, 1.447, 15.14], [5.995, 2.849, 15.049], [5.994, 4.324, 13.073], [3.987, 5.645, 1.185], [3.995, 7.172, 3.076], [5.978, 8.591, 3.033], [5.97, 9.977, 1.017], [3.991, 5.741, 5.058], [3.99, 7.145, 7.057], [5.99, 8.555, 7.041], [5.996, 9.967, 5.049], [3.993, 5.732, 9.052], [3.999, 7.15, 11.04], [5.991, 8.572, 11.017], [5.991, 9.977, 9.023], [3.986, 5.735, 13.03], [3.986, 7.044, 15.081], [5.995, 8.414, 14.882], [5.994, 9.976, 13.014], [0.166, -0.014, 17.078], [0.053, 1.436, 18.944], [2.012, 2.792, 19.013], [1.999, 4.18, 17.051], [0.009, 0.117, 20.884], [0.028, 1.369, 23.192], [2.11, 2.924, 23.167], [2.031, 4.079, 21.032], [0.005, 5.521, 17.055], [0.059, 6.873, 19.017], [2.009, 8.271, 18.883], [2.0, 9.784, 17.046], [0.181, 5.522, 20.956], [0.064, 6.88, 23.196], [1.997, 8.592, 23.324], [2.032, 9.833, 21.014], [3.839, -0.015, 17.141], [3.95, 1.414, 19.043], [5.986, 2.643, 18.853], [5.996, 4.167, 17.026], [3.98, 0.245, 21.12], [3.932, 1.413, 23.242], [5.847, 2.791, 23.328], [5.981, 4.099, 21.035], [3.995, 5.509, 17.027], [3.938, 6.873, 18.965], [5.984, 8.082, 19.037], [5.999, 9.803, 17.075], [3.834, 5.565, 20.916], [3.944, 6.892, 23.183], [6.007, 8.43, 23.136], [5.953, 9.854, 20.976], [0.164, -0.067, 25.388], [0.053, 1.428, 27.207], [2.018, 2.773, 27.238], [2.018, 4.106, 25.267], [0.002, 0.088, 29.139], [0.011, 1.411, 31.425], [2.138, 2.93, 31.368], [2.027, 4.088, 29.24], [0.01, 5.392, 25.351], [0.057, 6.874, 27.219], [2.02, 8.271, 27.102], [2.04, 9.838, 25.309], [0.168, 5.532, 29.184], [0.026, 6.956, 31.406], [1.991, 8.613, 31.56], [2.026, 9.809, 29.233], [3.851, 0.057, 25.259], [3.951, 1.404, 27.225], [5.983, 2.622, 27.104], [5.971, 4.115, 25.285], [3.989, 0.197, 29.294], [3.957, 1.399, 31.405], [5.824, 2.817, 31.555], [5.983, 4.096, 29.26], [3.986, 5.423, 25.365], [3.943, 6.878, 27.221], [5.979, 8.1, 27.281], [5.972, 9.824, 25.314], [3.844, 5.565, 29.176], [3.972, 6.969, 31.427], [6.001, 8.563, 31.545], [5.961, 9.812, 29.268]]}, "run_times": ["r²SCAN+rVV10 relaxation of a strained layer in VASP, 2 runs (4 to 32 atoms): 65 to 1,816 s each on 16 vCPUs (AMD EPYC, Intel Xeon).", "r²SCAN and HSE06 levels of a strained layer in VASP, 2 runs (4 to 32 atoms): 246 to 936 s each on 16 vCPUs (AMD EPYC, Intel Xeon).", "r²SCAN levels of a strained layer, without and with spin–orbit coupling, in VASP, 2 runs (4 to 32 atoms): 62 to 500 s each on 16 vCPUs (AMD EPYC, Intel Xeon).", "r²SCAN relaxation of the superlattice in VASP (128 atoms): 3,831 s on 60 vCPUs (AMD EPYC)."]}